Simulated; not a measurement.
{"formula": "Tl3Ba2US6", "space_group": "C2/m", "property": "band gap", "method": {"name": "HSE06, without phonons or spin–orbit coupling", "program": "dft", "known_error": "We have no test on such magnets, and in our tests on four magnetic dioxides of actinides HSE06 missed the measured gap by 0.3 eV on average."}, "notes": ["Whether the gap is direct is judged in the zone of the magnetic cell, which is twice as large as the crystal's primitive cell and folds its bands.", "Spin–orbit coupling, which is left out, splits a partly filled f shell, and may change this gap markedly.", "The remaining notes are on the crystal's structure and ground state.", "A partly filled 5f shell has several states in r²SCAN, and a calculation can end in one that is up to 0.1 eV per atom above the lowest, with another gap and another ranking of the magnetic orders.", "The ground state's moments on uranium are the spins alone, without the orbital moments that spin–orbit coupling brings. The real moments on uranium, and their order, may be quite different, or they may vanish.", "r²SCAN puts the filled 5f levels of uranium too high and the empty ones too low, so the real gap may be much wider than r²SCAN's.", "r²SCAN+rVV10 can choose the wrong magnetic order, or give one to a crystal that really has none."], "values": {"band_gap_eV": 2.35, "gap_type": "direct", "least_direct_gap_eV": 2.35, "band_gap_with_spin_orbit_eV": null}, "structure": {"cell": {"a": 7.633, "b": 13.117, "c": 7.544, "beta": 109.01}, "sites": [["Tl", "2a", 0, 0, 0], ["Tl", "4g", 0, 0.3361, 0], ["Ba", "4h", 0, 0.1663, 0.5], ["U", "2d", 0, 0.5, 0.5], ["S", "4i", 0.2887, 0, 0.7237], ["S", "8j", 0.2118, 0.3588, 0.7083]], "relaxed_in": "r²SCAN+rVV10", "starting_structure": "a calculated one from the Alexandria database"}, "ground_state": {"method": "r²SCAN+rVV10", "program": "dft", "energy_above_hull_meV_per_atom": 11, "band_gap_eV": 1.4, "band_gap_with_spin_orbit_eV": 1.19, "magnetic_order": "antiferromagnetic"}, "notes_on_the_results": {"notes": ["HSE06 with spin–orbit coupling isn't set up here for magnets. The change that the coupling makes in r²SCAN+rVV10 would leave a gap of 2.14 eV, but what it does to this partly filled shell there needn't hold in HSE06.", "The remaining notes are on the crystal's structure and ground state.", "The spins lie 7.5 Å or more apart and hardly couple, so they would be paramagnetic at all but the lowest temperatures."]}, "run_times": {"this_property": ["HSE06 single point with band energies, 2 runs (24 atoms, 12 k-points, bands at 5 k-points, spin-polarised): 9.4 to 23 min each on 32 vCPUs (Intel Xeon).", "PBEsol+U single point, 2 runs (24 atoms, 4 k-points, spin-polarised): 19 to 32 s each on 4 vCPUs (Intel Xeon).", "PBEsol+U search for the lowest filling of the orbitals (24 atoms, 4 k-points, spin-polarised, light settings): 25 s on 4 vCPUs (Intel Xeon).", "Together these used 17 vCPU-hours."]}}